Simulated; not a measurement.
{"film": "amorphous In–Ga–Zn oxide (In:Ga:Zn = 3:2:1)", "defect": "one added H", "method": "Plane-wave PAW DFT in VASP 6.6.1, with the potentials In_d, Ga_d_GW, Zn, O and H, at 450 eV, in a periodic amorphous cell of about 72 metal atoms, made self-consistent at the one k-point (¼, ¼, ¼). Each run begins with a rough one in PBEsol, which in a charged cell gives a BRMIX warning, as it starts from neutral atoms. Every run is a single point at a structure that r²SCAN relaxed in our DFT code, in a cell that a learned potential had quenched. A defect's structure is a minimum from a search about one site. It needn't be the lowest there, nor its charge the stable one. The cell has one defect for about 100 O, and a uniform background cancels any charge. Its O are matched to the perfect film's by the least movement, which also names any vacant site, and a distance from the defect is from the nearest of that site and its H. r²SCAN and LAK are meta-GGAs, and HSE06 is a screened hybrid. A quadrupole coupling, as NMR sees it, is C_Q = eQV_zz/h, where V_zz is the largest principal value in size of the electric field gradient at the nucleus, with the atoms at rest and no spin. η is that tensor's asymmetry, from 0 to 1, and near 1 the sign of C_Q means little. Q is 2.85783 for ²H, −25.58 for ¹⁷O, 772 for ¹¹⁵In, 107 for ⁷¹Ga and 122 for ⁶⁷Zn, in mb (Pyykkö, Mol. Phys. 116, 1328, 2018), the last good to 8%. The cores are frozen, so their polarisation is left out. The atoms described are any H, any hydroxyl's O, the nearest metal to any H on metal and, where electrons are trapped, the nearby metal or pair of metals whose spheres gain most s electrons in r²SCAN. Beside an H, those must also match the metals that hold the electrons in our DFT code. If that leaves no O or no metal, the most changed one is added, which is that within 4 Å whose 1s level the defect moves most, up or down. In, Ga and Zn count as bonded to O within 2.65, 2.35 and 2.5 Å, and to H within 2.45, 2.2 and 2.25, and H to O within 1.3.", "film's_making": "The film is modelled by 8 cubic, periodic and stoichiometric cells of 174 atoms, with no surface and no hydrogen of their own. A learned potential cooled each from a melt, at 10 K/ps from 1,900 to 700 K, at no pressure. r²SCAN relaxed the cells to zero pressure, though a cube keeps a shear stress of about 1 GPa, and aged them: it put a vacancy (neutral, and +2) or a proton at each O, or a hydride beside each metal atom, relaxed, undid that and relaxed again, and kept any form that was over 0.04 eV lower with no O–O or metal–metal bond. A wider search can still find lower ones. A sputtered or ALD film isn't made so, and its structure may differ.", "known_errors": "Against PySCF's r²SCAN with all electrons in 11 small molecules, the gradients at In, Ga and Zn were on average 10 to 12% too small with the usual potentials, and 2 to 4% with semicore ones, which free the next s and p shells. With either they were about 4% too small at O, and 3% too large at H. In four cells of amorphous InGaZnO₄, semicore potentials raised In's by 10%, Ga's by 9% and Zn's by 4%. No value here is corrected for that. In five defects' cells with the usual potentials, a cutoff of 600 eV or four k-points moved an element's in r²SCAN by under 1% on average. No larger cell was tried, and no second code has repeated a film.", "lab_check": "Against seven measured couplings of Zn, Ga and O in crystalline oxides and hydroxides, r²SCAN's median miss was 20%, which misses our bar of 15%, LAK's 20% and HSE06's 18%. r²SCAN's were 20 to 26% too small at three Ga, 43% at the one Zn, and up to 17% too large at three O. With semicore potentials, which we tried afterwards, its median miss was 18%. We found none at In or H, or in a film.", "series": "Quadrupole couplings: added H atoms in amorphous In–Ga–Zn oxide (In:Ga:Zn = 3:2:1)", "cell": {"name": "cell 4, site 167", "atoms_with_no_defect": "In36 Ga24 Zn12 O102", "side_Å": 13.03, "film's_density_g/cm³": 6.15}, "charge": "−1", "hydrogen_is": "H on metal", "atoms_within_4_Å_of_the_defect_or_described_below,_by_their_numbers_in_this_cell,_xyz_in_Å": "H 174: 0.00 0.00 0.00; In 17: 1.38 1.03 -0.34; O 165: 0.59 -0.35 2.30; Ga 55: -0.82 -0.25 -2.31; O 158: 0.14 1.36 -2.22; O 113: -2.29 -0.23 -1.24; O 112: 0.31 -1.67 -2.04; Zn 67: -1.35 -0.46 2.35; O 94: 2.88 -0.30 0.50; O 137: 1.08 2.40 1.34; In 10: -0.22 -2.94 -0.43; O 160: -1.31 -2.38 1.36; Ga 43: 2.02 -1.45 1.79; O 72: -1.68 2.84 -0.36; O 167: 1.80 -2.76 0.40; Ga 40: 0.99 1.31 3.01; In 31: -3.08 -1.60 0.23; O 86: -1.02 1.56 2.98; In 20: -0.93 3.16 1.54; Zn 62: -3.08 1.52 -1.38; O 145: 2.77 1.90 -1.60; Ga 53: -0.81 3.09 -1.99; O 82: -3.28 -0.32 1.87; O 114: -2.28 -3.10 -1.01", "about_this_form": ["This form came from a search for H on metal, which usually isn't the lowest at this charge: in r²SCAN a hydroxyl beside a metal–metal bond is often lower."], "nuclei": [{"nucleus": "²H of atom 174", "is": "an H on metal", "neighbours_(and_how_many_O_each_metal_has)": "In at 1.75 Å (4 O); nearest O at 2.40 and 2.60 Å", "C_Q_MHz": {"r²SCAN": 0.053, "LAK": 0.056, "HSE06": 0.054}, "η": {"r²SCAN": 0.11, "LAK": 0.12, "HSE06": 0.1}}, {"nucleus": "¹⁷O of atom 165", "is": "the most changed O within 4 Å", "neighbours_(and_how_many_O_each_metal_has)": "Ga at 1.84 Å (5 O), Ga at 1.87 Å (5 O), Zn at 1.94 Å (5 O)", "from_the_defect_Å": 2.4, "in_the_perfect_film": "Ga at 1.93 Å (5 O), Ga at 1.99 Å (5 O), Zn at 2.03 Å (5 O), In at 2.38 Å (5 O)", "moved_from_there_Å": 0.75, "in_the_perfect_film_in_r²SCAN": {"C_Q_MHz": -1.22, "η": 0.75}, "C_Q_MHz": {"r²SCAN": 5.27, "LAK": 5.06, "HSE06": 5.39}, "η": {"r²SCAN": 0.43, "LAK": 0.44, "HSE06": 0.45}}, {"nucleus": "¹¹⁵In of atom 17", "is": "the nearest metal to an H on metal", "neighbours": "O at 2.07, 2.17, 2.18 and 2.28 Å; H at 1.75 Å; nearest metal Ga at 3.22 Å", "from_the_defect_Å": 1.75, "in_the_perfect_film": "O at 2.09, 2.11, 2.11, 2.13 and 2.38 Å; nearest metal Ga at 3.15 Å", "moved_from_there_Å": 0.13, "in_the_perfect_film_in_r²SCAN": {"C_Q_MHz": 212, "η": 0.41}, "C_Q_MHz": {"r²SCAN": -433, "LAK": -431, "HSE06": -458}, "η": {"r²SCAN": 0.38, "LAK": 0.37, "HSE06": 0.38}}], "other_atoms_within_4_Å": {"columns": "the atom (and its neighbours), its distance from the defect in Å, C_Q in MHz in the perfect film in r²SCAN, the same here in r²SCAN, LAK and HSE06, and η here in r²SCAN", "rows": ["Ga 55 (4 O) 2.46 9.9 10.4 10.6 10.9 0.68", "O 158 (In2Ga2) 2.61 2.63 2.62 2.53 2.69 0.94", "O 113 (InGaZn) 2.62 4.70 5.20 4.87 5.40 0.62", "O 112 (InGaZn) 2.65 4.30 5.32 4.95 5.54 0.09", "Zn 67 (5 O) 2.75 14.0 -22.8 -23.2 -23.7 0.64", "O 94 (In3Ga) 2.94 1.31 1.05 1.04 1.08 0.15", "O 137 (In3Ga) 2.95 2.24 1.96 1.89 2.03 0.46", "In 10 (5 O) 2.98 122 124 123 130 0.83", "O 160 (In3Zn) 3.04 3.29 3.69 3.52 3.83 0.65", "Ga 43 (5 O) 3.06 -24.1 26.1 26.3 26.7 0.71", "O 72 (InGaZn2) 3.32 2.59 2.94 2.73 3.08 0.69", "O 167 (In2GaZn) 3.33 3.27 3.10 2.94 3.24 0.21", "Ga 40 (5 O) 3.42 24.6 29.3 -29.7 -30.4 1.00", "In 31 (5 O) 3.47 277 260 256 272 0.48", "O 86 (InGa2Zn) 3.51 2.53 -2.69 -2.57 -2.82 0.74", "In 20 (5 O) 3.64 236 196 193 205 0.25", "Zn 62 (4 O) 3.70 30.9 30.9 31.5 31.6 0.47", "O 145 (In3) 3.72 3.09 3.17 2.89 3.39 0.80", "Ga 53 (5 O) 3.77 -20.4 -18.6 -18.9 -19.5 0.25", "O 82 (InGaZn) 3.78 5.21 5.22 4.87 5.44 0.94", "O 114 (In2Ga) 3.98 3.65 3.53 3.28 3.72 0.86"]}, "run_times": ["r²SCAN ground state, with core levels and field gradients, in VASP, 2 runs (174 to 175 atoms): 503 to 548 s each on 16 vCPUs (AMD EPYC).", "LAK ground state, with core levels and field gradients, in VASP (175 atoms): 695 s on 16 vCPUs (Intel Xeon).", "HSE06 ground state, with core levels and field gradients, in VASP (175 atoms): 3,281 s on 16 vCPUs (Intel Xeon)."]}